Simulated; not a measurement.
{"material": "amorphous SiO₂/largely crystalline HfO₂ with an oxide layer of Be, at 3.6×10¹⁴ cations/cm²", "family": "thinner and thicker dipole layers between amorphous silica and largely crystalline hafnia", "design": {"dopant": "Be", "codopant": null, "share": 50, "cations": 4}, "added_cations_1e14_per_cm2": {"Be": 3.63}, "method": "Learned potentials made this structure. NEP89 quenched the two films, and PET-MAD relaxed them, and then, with every mass set to 25 u, melted the middle of the stack at 5000 K, held it at 3200 K for 4.5 ps, cooled it to 1400 K in 9 ps and then to 100 K, and relaxed it. r²SCAN at 500 eV (PAW, Γ point, dipole correction) then relaxed it for up to 12 steps, towards 0.12 eV/Å. Atoms tagged 0 stayed where the potentials put them, and those tagged 2 moved as one body. The undoped stacks' and crystalline oxides' values were calculated beforehand in the DFT code, with the same PAW files. A threshold shift is the vacuum step of a blank, which is the same stack with a layer of HfO₂, less this stack's. The blank's layer has as many cations as this one. What HSE06 adds to the blank is taken from a blank with eight. No cell was tested for whether bonds still join the silica to the hafnia.", "check_against_measurements": "At this dose the method failed its check. With La, Al and Y, mean shifts from the blank were 0.165 V off, where predicting no shift gives 0.166, though the three came out in the measured order. From the stack with no layer, which wasn't the check's zero, they were 0.05 V off. The measured values were interpolated or scaled from other doses, and the other elements and quantities are unchecked at this one. No measured shift was compared for Be.", "limits": "There is no silicon channel, gate metal or fixed charge, and the layer was put at the interface by hand. The potentials have no explicit long-range electrostatics. PET-MAD's energies favour large dipoles more than r²SCAN's do, so it probably exaggerates differences between layers. The slab's free faces can set its gap. The melt's height is fixed by an assumed volume for each oxide, which the added thickness mostly repeats.", "note": "This is one small glass. Its step scatters from glass to glass by 0.6 to 1.2 V, depending on the layer, so only the mean of many is a prediction. A state's shares are as the DFT code divides it among the atoms, and another division would give other shares.", "zero_of_the_shifts": "The blank only adds HfO₂ to HfO₂, which should shift nothing, yet its vacuum step lies 0.21 ± 0.05 V from that of the stack with no layer, for an unknown cause. So the zero of these shifts is unsure by about that much, and those from the blank were mostly more negative than the measured ones.", "threshold_shift_of_all_cells_V": {"mean": 0.007, "standard_error": 0.064, "cells": 128, "mean_from_the_stack_with_no_layer": 0.22}, "r2SCAN": {"vacuum_step_hafnia_less_silica_eV": -1.367, "slab_gap_eV": 4.194, "highest_filled_state_shares": {"O": 0.95, "Si": 0.0, "Hf": 0.05, "Be": 0.0}, "lowest_empty_state_shares": {"O": 0.44, "Si": 0.01, "Hf": 0.55, "Be": 0.0}, "threshold_shift_V": 0.178, "largest_force_left_eV_per_angstrom": 0.105, "dopants": {"Be": {"effective_coordination_number": 3.26, "oxygen_bond_angstrom": 1.612, "share_of_its_oxygens_on_Si": 0.45, "share_of_its_oxygens_on_Hf": 0.73}}, "Si_O_Si_bridges": 41, "oxygens_on_one_Si": 14, "O_O_bonds": 0}, "structure_from_the_learned_potentials": {"cell_angstrom": [10.5, 10.5, 27.0], "elements": "O O Si O O O O O O O Si O O O Si Si O O Si Si O O Si Si O O Si O Si Si O Si Si Si Si Si O Si Si O Si O Si O O O O O Si O O O O O O Si O O O O O O O Si O O Si O O O O O O Hf Hf Hf O O O Hf O O O O O Hf O O O Hf Hf Hf O O O Hf O O O O O Hf O O O O O O O Hf O O O O Hf O Hf O O Hf Hf O O O Hf O O O O O Hf O Hf Hf Hf Hf O Hf O O O Hf O Hf Be Be Be O O O Be O", "tags": "10100010110100101111011010000011100011111111101011110000100000100001011122112221211122111112122221211212212122121111121221112222222111121112222111111111", "positions_angstrom": [[8.225, 8.758, 10.183], [10.096, 2.97, 6.266], [0.369, 10.057, 11.519], [10.276, 7.886, 8.389], [8.275, 9.634, 7.745], [0.673, 5.413, 7.507], [8.541, 5.261, 10.435], [6.567, 9.819, 5.6], [1.295, 6.19, 9.897], [9.471, 0.444, 11.792], [7.968, 6.648, 6.614], [6.452, 6.446, 15.412], [10.433, 0.871, 7.81], [6.603, 4.826, 8.606], [5.982, 4.034, 12.806], [10.237, 1.318, 6.255], [4.536, 4.005, 18.08], [1.719, 2.727, 13.191], [8.723, 0.004, 13.176], [2.328, 5.493, 10.941], [8.426, 7.992, 5.759], [3.584, 1.507, 11.076], [5.025, 6.126, 14.704], [3.906, 7.888, 8.164], [3.816, 8.955, 12.33], [9.047, 0.356, 5.631], [1.273, 0.52, 8.641], [5.052, 3.951, 6.785], [8.095, 9.594, 6.132], [8.754, 8.41, 8.697], [5.484, 2.51, 12.784], [4.354, 7.915, 11.174], [3.146, 2.537, 9.913], [2.573, 0.771, 6.101], [4.541, 2.48, 7.236], [5.128, 10.182, 6.266], [3.548, 6.511, 11.299], [0.642, 3.85, 12.696], [7.118, 8.939, 11.36], [7.324, 4.112, 13.689], [7.085, 4.507, 10.115], [1.443, 0.242, 12.534], [1.9, 1.208, 13.741], [2.909, 4.075, 10.373], [1.515, 5.173, 12.314], [2.347, 10.496, 7.537], [7.787, 0.856, 14.143], [4.578, 6.407, 8.016], [9.262, 3.767, 10.235], [10.409, 3.39, 11.29], [6.01, 4.658, 11.292], [7.794, 3.009, 10.311], [7.896, 7.128, 8.183], [5.435, 1.147, 6.948], [3.135, 2.264, 6.44], [9.962, 4.317, 7.228], [6.317, 10.329, 11.494], [4.354, 2.448, 8.842], [2.32, 7.533, 7.926], [6.473, 6.124, 6.257], [8.878, 5.3, 6.504], [1.109, 0.936, 5.42], [4.104, 8.48, 9.668], [0.96, 6.769, 8.401], [9.624, 3.639, 8.674], [4.681, 8.892, 7.151], [5.628, 5.337, 7.408], [1.809, 1.947, 9.228], [3.78, 10.468, 5.342], [8.095, 8.941, 12.735], [1.458, 1.161, 15.315], [0.882, 10.134, 9.958], [5.774, 5.719, 19.648], [7.029, 2.217, 21.229], [8.604, 3.952, 15.155], [5.956, 2.271, 17.55], [8.497, 5.721, 19.834], [5.774, 2.217, 19.647], [5.737, 0.468, 21.604], [3.002, 7.976, 16.364], [5.735, 7.474, 21.604], [10.089, 0.488, 17.886], [3.486, 0.763, 14.02], [9.744, 7.279, 18.0], [0.482, 3.969, 21.596], [9.613, 7.469, 20.122], [2.436, 2.058, 17.482], [2.102, 9.605, 17.232], [7.177, 0.742, 17.289], [3.283, 0.569, 16.297], [4.767, 0.762, 12.375], [7.031, 9.216, 21.229], [7.487, 9.184, 15.989], [3.249, 2.22, 19.843], [5.777, 9.214, 19.646], [9.611, 3.969, 20.121], [0.483, 0.468, 21.596], [9.222, 5.572, 16.129], [8.499, 9.218, 19.835], [4.669, 0.514, 18.007], [6.929, 3.972, 16.915], [4.361, 7.472, 20.134], [9.904, 10.15, 14.252], [8.178, 7.467, 21.652], [2.923, 3.969, 21.656], [1.914, 8.622, 14.654], [5.735, 3.971, 21.604], [9.351, 2.267, 16.005], [8.176, 3.969, 21.648], [1.774, 9.218, 21.229], [9.864, 3.873, 18.107], [0.481, 7.469, 21.596], [9.72, 7.627, 14.412], [10.162, 9.096, 16.4], [5.932, 5.791, 17.44], [4.552, 9.459, 16.038], [0.431, 2.32, 17.407], [0.525, 5.713, 19.64], [7.112, 7.387, 17.713], [1.775, 5.717, 21.228], [7.03, 5.719, 21.229], [4.569, 7.528, 17.847], [4.013, 7.363, 14.467], [10.073, 4.082, 13.852], [9.612, 0.47, 20.123], [3.246, 9.222, 19.843], [2.922, 0.47, 21.658], [3.247, 5.721, 19.842], [0.522, 2.217, 19.641], [8.178, 0.468, 21.651], [4.363, 0.47, 20.135], [1.285, 4.062, 16.45], [8.681, 7.562, 16.249], [8.807, 0.269, 16.004], [5.99, 9.254, 17.446], [4.363, 3.972, 20.132], [4.551, 2.306, 16.015], [3.246, 3.749, 16.585], [4.316, 5.421, 16.027], [0.524, 9.214, 19.641], [8.495, 2.218, 19.835], [1.776, 2.219, 21.228], [2.921, 7.469, 21.657], [0.282, 5.618, 17.531], [9.559, 8.069, 12.97], [0.274, 8.835, 14.841], [3.101, 8.375, 13.643], [1.944, 6.55, 17.101], [0.107, 8.542, 11.976], [5.993, 7.752, 11.358], [0.539, 9.606, 17.725], [4.927, 5.057, 13.523]]}, "structure_after_r2SCAN": {"cell_angstrom": [10.5, 10.5, 27.0], "elements": "O O Si O O O O O O O Si O O O Si Si O O Si Si O O Si Si O O Si O Si Si O Si Si Si Si Si O Si Si O Si O Si O O O O O Si O O O O O O Si O O O O O O O Si O O Si O O O O O O Hf Hf Hf O O O Hf O O O O O Hf O O O Hf Hf Hf O O O Hf O O O O O Hf O O O O O O O Hf O O O O Hf O Hf O O Hf Hf O O O Hf O O O O O Hf O Hf Hf Hf Hf O Hf O O O Hf O Hf Be Be Be O O O Be O", "tags": "10100010110100101111011010000011100011111111101011110000100000100001011122112221211122111112122221211212212122121111121221112222222111121112222111111111", "positions_angstrom": [[8.201, 8.732, 10.167], [10.096, 2.97, 6.266], [0.355, 10.039, 11.439], [10.276, 7.886, 8.389], [8.275, 9.634, 7.745], [0.673, 5.413, 7.507], [8.507, 5.222, 10.461], [6.567, 9.819, 5.6], [1.284, 6.184, 9.89], [9.446, 0.414, 11.656], [7.968, 6.648, 6.614], [6.473, 6.449, 15.205], [10.433, 0.871, 7.81], [6.603, 4.826, 8.606], [5.933, 3.964, 12.737], [10.237, 1.318, 6.255], [4.616, 3.986, 17.868], [1.704, 2.732, 13.149], [8.706, -0.004, 13.049], [2.321, 5.486, 10.918], [8.426, 7.992, 5.759], [3.542, 1.472, 11.031], [5.031, 6.119, 14.543], [3.906, 7.888, 8.164], [3.792, 8.979, 12.241], [9.047, 0.356, 5.631], [1.273, 0.52, 8.641], [5.052, 3.951, 6.785], [8.095, 9.594, 6.132], [8.754, 8.41, 8.697], [5.443, 2.443, 12.731], [4.351, 7.902, 11.134], [3.13, 2.535, 9.889], [2.573, 0.771, 6.101], [4.541, 2.48, 7.236], [5.128, 10.182, 6.266], [3.538, 6.51, 11.264], [0.634, 3.856, 12.644], [7.09, 8.902, 11.326], [7.292, 4.085, 13.576], [7.065, 4.462, 10.101], [1.411, 0.258, 12.442], [1.855, 1.204, 13.661], [2.903, 4.07, 10.359], [1.517, 5.174, 12.292], [2.347, 10.496, 7.537], [7.794, 0.871, 14.012], [4.578, 6.407, 8.016], [9.243, 3.743, 10.226], [10.418, 3.367, 11.246], [5.942, 4.589, 11.228], [7.784, 2.97, 10.276], [7.896, 7.128, 8.183], [5.435, 1.147, 6.948], [3.135, 2.264, 6.44], [9.962, 4.317, 7.228], [6.284, 10.285, 11.431], [4.354, 2.448, 8.842], [2.32, 7.533, 7.926], [6.473, 6.124, 6.257], [8.878, 5.3, 6.504], [1.109, 0.936, 5.42], [4.122, 8.498, 9.647], [0.96, 6.769, 8.401], [9.624, 3.639, 8.674], [4.681, 8.892, 7.151], [5.628, 5.337, 7.408], [1.786, 1.96, 9.209], [3.78, 10.468, 5.342], [8.087, 8.92, 12.675], [1.412, 1.136, 15.235], [0.911, 10.091, 9.908], [5.884, 5.72, 19.438], [7.139, 2.218, 21.02], [8.567, 3.947, 15.051], [6.015, 2.253, 17.349], [8.607, 5.722, 19.625], [5.884, 2.219, 19.438], [5.847, 0.469, 21.395], [3.066, 7.964, 16.208], [5.845, 7.475, 21.394], [10.183, 0.495, 17.7], [3.436, 0.748, 13.931], [9.836, 7.282, 17.808], [0.592, 3.971, 21.386], [9.723, 7.47, 19.913], [2.531, 2.078, 17.287], [2.173, 9.588, 17.069], [7.236, 0.72, 17.133], [3.333, 0.555, 16.14], [4.726, 0.709, 12.299], [7.141, 9.217, 21.02], [7.549, 9.181, 15.804], [3.359, 2.221, 19.634], [5.887, 9.216, 19.436], [9.721, 3.97, 19.912], [0.593, 0.47, 21.387], [9.247, 5.574, 15.969], [8.609, 9.22, 19.626], [4.735, 0.519, 17.8], [6.987, 3.961, 16.714], [4.471, 7.473, 19.924], [9.913, 10.138, 14.094], [8.288, 7.469, 21.443], [3.033, 3.971, 21.446], [1.927, 8.638, 14.519], [5.845, 3.973, 21.395], [9.376, 2.268, 15.846], [8.286, 3.97, 21.438], [1.884, 9.219, 21.02], [9.949, 3.867, 17.898], [0.591, 7.47, 21.387], [9.778, 7.605, 14.27], [10.22, 9.108, 16.235], [5.994, 5.795, 17.252], [4.614, 9.457, 15.84], [0.52, 2.32, 17.186], [0.635, 5.714, 19.43], [7.172, 7.379, 17.517], [1.885, 5.718, 21.018], [7.14, 5.72, 21.019], [4.641, 7.541, 17.663], [4.021, 7.35, 14.284], [10.048, 4.102, 13.767], [9.722, 0.471, 19.914], [3.356, 9.223, 19.634], [3.032, 0.471, 21.449], [3.357, 5.722, 19.632], [0.632, 2.218, 19.432], [8.288, 0.469, 21.441], [4.473, 0.471, 19.925], [1.37, 4.064, 16.254], [8.752, 7.564, 16.083], [8.867, 0.273, 15.852], [6.065, 9.253, 17.239], [4.473, 3.973, 19.923], [4.626, 2.295, 15.806], [3.331, 3.739, 16.359], [4.344, 5.477, 15.905], [0.634, 9.216, 19.432], [8.605, 2.22, 19.626], [1.886, 2.22, 21.018], [3.031, 7.471, 21.447], [0.345, 5.608, 17.326], [9.562, 8.042, 12.846], [0.305, 8.83, 14.694], [3.087, 8.379, 13.522], [2.011, 6.546, 16.927], [0.103, 8.519, 11.859], [5.976, 7.705, 11.355], [0.615, 9.607, 17.54], [4.857, 4.964, 13.451]]}, "run_times": ["melt and quench of 2 cells with the learned potential PET-MAD, 64 runs (152 atoms): 2,042 to 4,110 s each on 4 vCPUs (AMD EPYC, Intel Xeon).", "r²SCAN relaxation, 128 runs (152 atoms): 95 to 919 s each on 16 vCPUs (AMD EPYC, Intel Xeon).", "HSE06 single point, 4 runs (152 atoms): 384 to 696 s each on 16 vCPUs (AMD EPYC, Intel Xeon)."]}